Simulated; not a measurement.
{"formula": "La2YScS6", "space_group": "P2_1/c", "property": "lattice thermal conductivity", "of": {"temperature_K": 600}, "method": {"name": "the phonons' Boltzmann equation with three-phonon, four-phonon and isotope scattering, and wave-like tunnelling between branches, on forces from r²SCAN", "program": "The DFT code, phono3py 4.13 and FourPhonon 1.3, with our own scripts for the force constants", "known_error": "In our test of r²SCAN near 300 K on 7 crystals with such strongly damped phonons, it was typically a factor of 1.4 from the measured value, and mostly too low."}, "notes": ["La and Y are ordered here on sites with like surroundings, over which a real sample may mix them at random. The conductivity is the ordered model's. Scattering by disorder is left out, so the disordered alloy's may be several times lower, above all where it mixes unlike masses.", "The conductivity is a mean over directions, for the perfect lattice as it is at 0 K, whether or not that survives to this temperature.", "The force constants were fitted to the forces in 70 randomly displaced supercells, with Born charges found by perturbation theory with r²SCAN.", "The strongest bonds set the cubic forces' share, which says little of a loosely held atom.", "The carriers' medians are weighted by the heat that each mode carries, and that of the free path needn't be the product of the other two. These medians follow whichever modes still carry the heat, so more scattering can raise them.", "Branches are counted from the lowest at each wavevector.", "The phonons' mesh has 315 wavevectors, and a listed mode's share of the heat is that of all its equivalent wavevectors together. The modes nearest Γ also stand for the longer waves that the mesh misses, so their shares, and those of the lowest frequencies, depend on the mesh. The four-phonon rates are sampled at random, so the lifetime and share of a mode that is scattered mostly that way can be far off.", "Tunnelling between branches is in the conductivity, and is left out of the shares of the heat and of the medians.", "An element's sites are numbered in the order in which the structure lists them.", "Wavevectors q are in the reciprocal axes of the conventional cell.", "The remaining notes are on the crystal's structure and ground state.", "The gap in r²SCAN is typically 20 to 30% too narrow, by our tests."], "caution": "Some of these results are doubtful; see the notes after them.", "structure": {"cell": {"a": 6.696, "b": 7.32, "c": 11.844, "beta": 123.84}, "sites": [["La", "4e", 0.2849, 0.0918, 0.7512], ["Y", "2a", 0, 0, 0], ["Sc", "2d", 0.5, 0, 0.5], ["S", "4e", 0.1272, 0.0435, 0.2576], ["S", "4e", 0.2519, 0.6831, 0.0639], ["S", "4e", 0.3914, 0.1943, 0.0655]], "relaxed_in": "r²SCAN", "starting_structure": "a calculated one from the Alexandria database"}, "values": {"conductivity_W_per_m_K": 0.95, "conductivity_by_axis_W_per_m_K": {"a": 0.84, "b": 1.1, "c": 0.91}, "principal_conductivities_W_per_m_K": [0.84, 0.93, 1.1], "isotopically_pure_conductivity_W_per_m_K": 0.95, "conductivity_in_100_nm_grains_W_per_m_K": 0.84, "conductivity_by_axis_within_one_100_nm_grain_W_per_m_K": {"a": 0.77, "b": 0.91, "c": 0.82}, "frequency_below_which_heat_is_carried_in_100_nm_grains_cm-1": {"50%": 50, "90%": 184}, "percent_of_heat_by_the_lowest_three_branches_in_100_nm_grains": 51, "lattice_thermal_diffusivity_mm2_per_s": 0.57, "isochoric_heat_capacity_MJ_per_m3_K": 1.68, "heat_carriers": {"median_free_path_nm": 10, "median_speed_km_per_s": 2.2, "median_lifetime_ps": 4.4, "percent_of_heat_capacity_that_carries_half_the_heat": 0.49}, "frequency_below_which_heat_is_carried_cm-1": {"50%": 38, "90%": 164}, "percent_of_heat_by_frequency_cm-1": {"0 to 25": 19, "25 to 50": 38, "50 to 75": 14, "75 to 100": 6, "100 to 125": 7, "125 to 150": 3, "150 to 175": 3, "175 to 200": 2, "200 to 225": 1, "225 to 250": 2, "over 250": 4}, "percent_of_heat_by_branch": {"1": 17, "2": 23, "3": 19, "4": 8, "5": 2, "6": 1, "7 to 60": 30}, "modes_that_carry_the_most_heat": [{"branch": 3, "at": "q = (0, 1/7, 0)", "equivalent_wavevectors": 2, "frequency_cm-1": 38, "speed_km_per_s": 5.6, "lifetime_ps": 14, "percent_of_heat": 7.3}, {"branch": 2, "at": "q = (0, 1/7, 0)", "equivalent_wavevectors": 2, "frequency_cm-1": 21, "speed_km_per_s": 3.1, "lifetime_ps": 17, "percent_of_heat": 2.8}, {"branch": 3, "at": "q = (1/9, 0, −1/5)", "equivalent_wavevectors": 2, "frequency_cm-1": 30, "speed_km_per_s": 4.5, "lifetime_ps": 9.1, "percent_of_heat": 2.8}, {"branch": 3, "at": "q = (0, 0, 1/5)", "equivalent_wavevectors": 2, "frequency_cm-1": 33, "speed_km_per_s": 4.3, "lifetime_ps": 9.5, "percent_of_heat": 2.7}, {"branch": 4, "at": "q = (0, 1/7, 1/5)", "equivalent_wavevectors": 4, "frequency_cm-1": 51, "speed_km_per_s": 4.4, "lifetime_ps": 4.9, "percent_of_heat": 2.6}, {"branch": 2, "at": "q = (0, 0, 1/5)", "equivalent_wavevectors": 2, "frequency_cm-1": 22, "speed_km_per_s": 3.1, "lifetime_ps": 16, "percent_of_heat": 2.4}, {"branch": 1, "at": "q = (1/9, 1/7, −1/5)", "equivalent_wavevectors": 4, "frequency_cm-1": 24, "speed_km_per_s": 2.5, "lifetime_ps": 14, "percent_of_heat": 2.3}, {"branch": 3, "at": "q = (1/9, 0, 0)", "equivalent_wavevectors": 2, "frequency_cm-1": 31, "speed_km_per_s": 4.3, "lifetime_ps": 7.8, "percent_of_heat": 2.3}], "heat_capacity_weighted_anharmonic_linewidth_percent_of_frequency": 5.7, "cubic_forces_at_classical_thermal_displacements_percent_of_harmonic": 26, "four_phonon_percent_of_heat_carrying_phonons_scattering": 23, "tunnelling_percent_of_conductivity": 34}, "ground_state": {"method": "r²SCAN", "program": "dft", "energy_above_hull_meV_per_atom": 12, "magnetic_order": "none"}, "notes_on_the_results": {"notes": ["The direction of the lowest principal value lies 6° from a.", "The conductivity would be 23% higher without four-phonon scattering, and unchanged in the relaxation-time approximation.", "Our own correction for the longest sound waves, which phono3py's mesh samples poorly, gives 12% of the conductivity.", "The grains' walls are taken to scatter every phonon. The conductivity in grains includes 0.33 W/(m K) of tunnelling, which was calculated again with the walls' scattering added to the modes' widths. The values by axis within one grain include tunnelling.", "Tunnelling isn't calculated again for the mean values without four-phonon scattering and with one isotope of each element, but is held at 0.33 W/(m K).", "By the fitted force constants, the lowest optical mode at Γ is 44 cm⁻¹, with 52% of its kinetic energy on La, 32% on S (16% on S2 and 14% on S3) and 10% on Y; and the lowest mode of the waves that double the cell, at q = (0, 0, 1/2), is 37 cm⁻¹, moving the atoms mostly along a, with 52% of its kinetic energy on La, 29% on S (11% on S2 and 10% on S3) and 14% on Y. Under 40 cm⁻¹ the fit can be off by tens of cm⁻¹, and can hide a weak instability. A mode can be low because its atoms are heavy, so these shares needn't show which atom is held most loosely.", "At 600 K its phonons are strongly damped. Heat then also shifts their frequencies, which is left out, and can change the value by a third or more.", "A separate calculation of its harmonic spectrum, by frozen waves, found no imaginary mode at its own wavevectors."]}, "run_times": {"this_property": ["Drawing of randomly displaced supercells: 2 s on 4 vCPUs (AMD EPYC).", "r²SCAN single point, 74 runs: from 15 s (60 atoms, 6 k-points) to 82 s (100 atoms, 4 k-points) on 16 vCPUs, summing to 33 min.", "r²SCAN DFPT permittivity and Born charges with their ground state (20 atoms, 36 k-points, further k-points of its own for the field's response): 36 s on 16 vCPUs (AMD EPYC).", "phono3py and FourPhonon, phonon Boltzmann transport with three-phonon scattering and randomly sampled four-phonon processes, after a fit of force constants to given forces (20 atoms, 315 three-phonon q-points): 5.5 min on 16 vCPUs (AMD EPYC).", "Together these used 10 vCPU-hours."]}}